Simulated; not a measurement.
{"formula": "Rb2Ag2PdCl6", "space_group": "C2/m", "property": "orbital make-up of the electronic states", "method": {"name": "r²SCAN+rVV10, with Löwdin's projections of the states", "program": "our DFT code", "known_error": "In our tests on 61 crystals, our DFT code and VASP agreed within 0.05 eV on a centre and 1 point on a share nine times in ten, but another choice of orbitals often changes a share by 10 to 60% of itself, and typically moves a centre by 0.1 eV, or by 0.3 for an early metal's d and 0.7 for a metal's p."}, "notes": ["Our DFT code projects the states on free atoms' orbitals, made orthogonal by Löwdin's method, and our own script averages over energy, so counts and shares are approximate.", "A shell's centre is the mean energy of the middle 80% of its filled states, over all its element's atoms, and its marks are the means around their 10% and 90% points. Its count includes its share of the bonds, so a formally empty shell has one too.", "Energies are from the valence-band top, and states are counted down to −12 eV, or −17 for Rb 4p and Cl 3p. A shell may have gaps between its marks, so its centre is a mean and needn't be a level. Weight in a distant band can pull a mark far out, and the centre too.", "The shares of the highest filled and the lowest empty state are means over any states that are degenerate with them. Those within 0.3 eV can differ, since a flatter band nearby can outweigh that state.", "The rest of the states lies in shells that aren't named, such as most elements' outer s, or in no orbital, as between the atoms. Most metals' empty p shells aren't projected on, so their neighbours' counts and shares take in part of that weight.", "These states are calculated without spin–orbit coupling, which would split Rb 4p.", "The remaining notes are on the crystal's structure and ground state.", "r²SCAN+rVV10 puts Cu's and Ag's filled d levels too high, so such a compound's gap is typically 1 to 2 eV too narrow, and can close."], "values": {"filled_shells": {"Rb 4p": {"electrons_per_atom": 6.0, "centre_eV": -9.41, "lower_mark_eV": -9.5, "upper_mark_eV": -9.3}, "Ag 4d": {"electrons_per_atom": 9.9, "centre_eV": -2.05, "lower_mark_eV": -3.5, "upper_mark_eV": -0.5}, "Pd 4d": {"electrons_per_atom": 8.8, "centre_eV": -2.0, "lower_mark_eV": -4.8, "upper_mark_eV": -0.5}, "Cl 3p": {"electrons_per_atom": 5.5, "centre_eV": -2.41, "lower_mark_eV": -4.5, "upper_mark_eV": -0.6}}, "shares_within_0.3_eV_of_the_valence_band_top_percent": {"Cl 3p": 50, "Ag 4d": 33, "Pd 4d": 16, "the rest": 2}, "shares_within_0.3_eV_of_the_conduction_band_bottom_percent": {"Cl 3p": 50, "Pd 4d": 43, "Ag 4d": 1, "the rest": 6}, "shares_of_the_highest_filled_state_percent": {"Cl 3p": 56, "Ag 4d": 31, "Pd 4d": 12, "the rest": 1}, "shares_of_the_lowest_empty_state_percent": {"Cl 3p": 48, "Pd 4d": 43, "Ag 4d": 1, "the rest": 8}}, "structure": {"cell": {"a": 15.411, "b": 6.901, "c": 5.478, "beta": 97.57}, "sites": [["Rb", "4i", 0.1968, 0, 0.726], ["Ag", "4i", 0.4612, 0, 0.2425], ["Pd", "2a", 0, 0, 0], ["Cl", "4i", 0.3045, 0, 0.2655], ["Cl", "8j", 0.0795, 0.2327, 0.235]], "relaxed_in": "r²SCAN+rVV10", "starting_structure": "a calculated one from the Alexandria database"}, "ground_state": {"method": "r²SCAN+rVV10", "program": "our DFT code", "energy_above_hull_meV_per_atom": 30, "magnetic_order": "none"}, "notes_on_the_results": {"notes": ["The highest energy at which Rb 4p holds most of the states is −9.30 eV, and the next band begins 4.05 eV above that."]}, "run_times": {"this_property": ["Our DFT code, r²SCAN+rVV10 single point with density of states (11 atoms, 80 k-points, 810-point k-mesh for the density of states): 24 s on 16 vCPUs (Intel Xeon)."]}}